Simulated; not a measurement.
{"formula": "Ba3AlS4Cl", "space_group": "Pnma", "property": "Bader charges", "method": {"name": "r²SCAN+rVV10, with Bader's analysis of the density", "program": "our DFT code", "known_error": "In our tests on over 100 crystals, our DFT code's and VASP's mean charges of an element differed by 0.01 e in the median, and by about 0.3 e at most, in perchlorates, where our DFT code's match a calculation with all the electrons."}, "notes": ["A Bader charge is not an oxidation state: in a salt it's usually smaller, and in an alloy it also counts how the atoms share the space.", "Our own script averages the atoms' charges, and gives any maximum of the density on a bond between two like atoms of a non-metal or metalloid to those atoms.", "The remaining notes are on the crystal's structure and ground state.", "The gap in r²SCAN+rVV10 is typically 20 to 30% too narrow, by our tests."], "values": {"mean_charges_e": {"Ba": 1.52, "Al": 2.35, "S": -1.52, "Cl": -0.84}, "mean_basin_volumes_Å3": {"Ba": 26.5, "Al": 4.7, "S": 32.6, "Cl": 31.5}}, "structure": {"cell": {"a": 12.223, "b": 9.564, "c": 8.426}, "sites": [["Ba", "4c", 0.0207, 0.25, 0.0888], ["Ba", "8d", 0.1677, 0.0209, 0.5865], ["Al", "4c", 0.3945, 0.25, 0.8112], ["S", "4c", 0.2151, 0.25, 0.8644], ["S", "4c", 0.4925, 0.25, 0.0349], ["S", "8d", 0.0723, 0.5503, 0.1884], ["Cl", "4c", 0.2687, 0.25, 0.3318]], "relaxed_in": "r²SCAN+rVV10", "starting_structure": "a measured one from the Crystallography Open Database"}, "ground_state": {"method": "r²SCAN+rVV10", "program": "our DFT code", "energy_above_hull_meV_per_atom": 0, "magnetic_order": "none"}, "run_times": {"this_property": ["Our DFT code, r²SCAN+rVV10 single point with Bader charges (36 atoms, 54 k-points): 40 s on 16 vCPUs (AMD EPYC)."]}}